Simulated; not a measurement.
{"series": "recombinative desorption, as the reaction changes (crystal: Si; face: (001)-2×1; cover of the other sites: none; site: the two atoms of one dimer; site's atoms: Ge and Ge)", "what_changes": "the reaction", "about": "These values are gathered from the members' own records, and the series may have further members that aren't given here. A pair of members is compared in the methods that have both. The methods disagree on it if two put it in opposite orders, each by more than any stated margin, and it's otherwise too close to tell if one is within that margin. Signs are counted likewise. A percentage is null where the mean size is within the margin. Agreement between methods doesn't show that they're right.", "quantities": [{"quantity": "the barrier from the lowest earlier minimum on the surface to the saddle, in eV", "methods_and_checks": ["Plane-wave PAW DFT on slabs in the DFT code, with no zero-point terms. A learned potential proposed the structures, r²SCAN+rVV10 converged them, and any other method is a single point on those. This sort of step missed our check against measurements. Against 6 measured barriers to the desorption of H₂ from Si, Ge and diamond, and of HCl and HBr from Ge, with zero-point terms added and the lowest of our mechanisms for each, r²SCAN+rVV10 was off by 0.33 eV on average (15% of their mean size), and too high in 4. On the same structures the error was 0.34 eV (15%) in HSE06-D3(BJ), 0.43 eV (19%) in rev-vdW-DF2, 0.49 eV (21%) in RPBE. Of 8 differences over 0.3 eV between those cases, r²SCAN+rVV10 had the right sign in 8, and was off by 0.63 eV (39%) on average. Most of the references rest on desorption peaks with an assumed prefactor, and are uncertain by about 15%. The largest misses, on diamond, are each for one mechanism. RPBE has no dispersion term, so can put a state that dispersion binds, as it does a large adsorbed molecule, far too high. The methods' agreement is therefore also counted without it."], "members": [{"member": "Br* + H* → HBr(g), at the two atoms of one dimer (Ge–Br and Ge–H)", "note": "The path rises with no saddle."}, {"member": "CH₃* + H* → CH₄(g), at the two atoms of one dimer (Ge–CH₃ and Ge–H)", "note": "Its own record lists a doubt.", "r²SCAN+rVV10": 2.23, "HSE06-D3(BJ)": 2.26, "rev-vdW-DF2": 2.01, "RPBE": 2.03}, {"member": "Cl* + H* → HCl(g), at the two atoms of one dimer (Ge–Cl and Ge–H)", "r²SCAN+rVV10": 1.66, "HSE06-D3(BJ)": 1.66, "rev-vdW-DF2": 1.43, "RPBE": 1.45}, {"member": "F* + H* → HF(g), at the two atoms of one dimer (Ge–F and Ge–H)", "r²SCAN+rVV10": 1.71, "HSE06-D3(BJ)": 1.76, "rev-vdW-DF2": 1.51, "RPBE": 1.57}, {"member": "H* + H* → H₂(g), at the two atoms of one dimer (Ge–H and Ge–H)", "note": "Its own record lists a doubt.", "r²SCAN+rVV10": 2.02, "HSE06-D3(BJ)": 2.03, "rev-vdW-DF2": 1.79, "RPBE": 1.83}, {"member": "I* + H* → HI(g), at the two atoms of one dimer (Ge–I and Ge–H)", "r²SCAN+rVV10": 1.76, "HSE06-D3(BJ)": 1.74, "rev-vdW-DF2": 1.48, "RPBE": 1.47}], "agreement": {"margin": 0.03, "all methods but RPBE": {"on_each_member's_sign": {"agree": 5, "disagree": 0}, "on_each_pair's_order": {"agree": 9, "disagree": 0, "too_close_to_tell": 1}}, "all methods": {"on_each_member's_sign": {"agree": 5, "disagree": 0}, "on_each_pair's_order": {"agree": 8, "disagree": 1, "too_close_to_tell": 1}}, "HSE06-D3(BJ) against r²SCAN+rVV10": {"on_each_member's_sign": {"agree": 5, "disagree": 0}, "on_each_pair's_order": {"agree": 9, "disagree": 0, "too_close_to_tell": 1}, "mean_difference": 0.014, "mean_absolute_difference_as_percent_of_the_mean_size": 1.2, "mean_absolute_difference_in_changes_between_members_as_percent_of_their_mean_size": 11.7}, "rev-vdW-DF2 against r²SCAN+rVV10": {"on_each_member's_sign": {"agree": 5, "disagree": 0}, "on_each_pair's_order": {"agree": 9, "disagree": 0, "too_close_to_tell": 1}, "mean_difference": -0.232, "mean_absolute_difference_as_percent_of_the_mean_size": 12.4, "mean_absolute_difference_in_changes_between_members_as_percent_of_their_mean_size": 11.7}, "RPBE against r²SCAN+rVV10": {"on_each_member's_sign": {"agree": 5, "disagree": 0}, "on_each_pair's_order": {"agree": 8, "disagree": 1, "too_close_to_tell": 1}, "mean_difference": -0.206, "mean_absolute_difference_as_percent_of_the_mean_size": 11.0, "mean_absolute_difference_in_changes_between_members_as_percent_of_their_mean_size": 22.1}}}, {"quantity": "the largest rise on the whole way from the reactants to the products, any desorption included, in eV", "methods_and_checks": ["Plane-wave PAW DFT on slabs in the DFT code, with no zero-point terms. A learned potential proposed the structures, r²SCAN+rVV10 converged them, and any other method is a single point on those. This sort of step missed our check against measurements. Against 6 measured barriers to the desorption of H₂ from Si, Ge and diamond, and of HCl and HBr from Ge, with zero-point terms added and the lowest of our mechanisms for each, r²SCAN+rVV10 was off by 0.33 eV on average (15% of their mean size), and too high in 4. On the same structures the error was 0.34 eV (15%) in HSE06-D3(BJ), 0.43 eV (19%) in rev-vdW-DF2, 0.49 eV (21%) in RPBE. Of 8 differences over 0.3 eV between those cases, r²SCAN+rVV10 had the right sign in 8, and was off by 0.63 eV (39%) on average. Most of the references rest on desorption peaks with an assumed prefactor, and are uncertain by about 15%. The largest misses, on diamond, are each for one mechanism. RPBE has no dispersion term, so can put a state that dispersion binds, as it does a large adsorbed molecule, far too high. The methods' agreement is therefore also counted without it."], "members": [{"member": "Br* + H* → HBr(g), at the two atoms of one dimer (Ge–Br and Ge–H)", "note": "No saddle was found.", "r²SCAN+rVV10": 2.16, "HSE06-D3(BJ)": 2.17, "rev-vdW-DF2": 1.84, "RPBE": 1.47}, {"member": "CH₃* + H* → CH₄(g), at the two atoms of one dimer (Ge–CH₃ and Ge–H)", "note": "Its own record lists a doubt.", "r²SCAN+rVV10": 2.23, "HSE06-D3(BJ)": 2.26, "rev-vdW-DF2": 2.01, "RPBE": 2.03}, {"member": "Cl* + H* → HCl(g), at the two atoms of one dimer (Ge–Cl and Ge–H)", "r²SCAN+rVV10": 1.98, "HSE06-D3(BJ)": 1.93, "rev-vdW-DF2": 1.66, "RPBE": 1.45}, {"member": "F* + H* → HF(g), at the two atoms of one dimer (Ge–F and Ge–H)", "r²SCAN+rVV10": 1.71, "HSE06-D3(BJ)": 1.76, "rev-vdW-DF2": 1.51, "RPBE": 1.57}, {"member": "H* + H* → H₂(g), at the two atoms of one dimer (Ge–H and Ge–H)", "note": "Its own record lists a doubt.", "r²SCAN+rVV10": 2.02, "HSE06-D3(BJ)": 2.03, "rev-vdW-DF2": 1.79, "RPBE": 1.83}, {"member": "I* + H* → HI(g), at the two atoms of one dimer (Ge–I and Ge–H)", "r²SCAN+rVV10": 2.31, "HSE06-D3(BJ)": 2.38, "rev-vdW-DF2": 1.98, "RPBE": 1.55}], "agreement": {"margin": 0.03, "all methods but RPBE": {"on_each_member's_sign": {"agree": 6, "disagree": 0}, "on_each_pair's_order": {"agree": 14, "disagree": 0, "too_close_to_tell": 1}}, "all methods": {"on_each_member's_sign": {"agree": 6, "disagree": 0}, "on_each_pair's_order": {"agree": 8, "disagree": 5, "too_close_to_tell": 2}}, "HSE06-D3(BJ) against r²SCAN+rVV10": {"on_each_member's_sign": {"agree": 6, "disagree": 0}, "on_each_pair's_order": {"agree": 15, "disagree": 0}, "mean_difference": 0.02, "mean_absolute_difference_as_percent_of_the_mean_size": 1.8, "mean_absolute_difference_in_changes_between_members_as_percent_of_their_mean_size": 19.0}, "rev-vdW-DF2 against r²SCAN+rVV10": {"on_each_member's_sign": {"agree": 6, "disagree": 0}, "on_each_pair's_order": {"agree": 14, "disagree": 0, "too_close_to_tell": 1}, "mean_difference": -0.27, "mean_absolute_difference_as_percent_of_the_mean_size": 13.1, "mean_absolute_difference_in_changes_between_members_as_percent_of_their_mean_size": 26.7}, "RPBE against r²SCAN+rVV10": {"on_each_member's_sign": {"agree": 6, "disagree": 0}, "on_each_pair's_order": {"agree": 8, "disagree": 5, "too_close_to_tell": 2}, "mean_difference": -0.418, "mean_absolute_difference_as_percent_of_the_mean_size": 20.2, "mean_absolute_difference_in_changes_between_members_as_percent_of_their_mean_size": 126.7}}}, {"quantity": "the reaction energy, in eV", "methods_and_checks": ["Plane-wave PAW DFT on slabs in the DFT code, with no zero-point terms. A learned potential proposed the structures, r²SCAN+rVV10 converged them, and any other method is a single point on those. This sort of step missed our check against measurements. Against 6 measured barriers to the desorption of H₂ from Si, Ge and diamond, and of HCl and HBr from Ge, with zero-point terms added and the lowest of our mechanisms for each, r²SCAN+rVV10 was off by 0.33 eV on average (15% of their mean size), and too high in 4. On the same structures the error was 0.34 eV (15%) in HSE06-D3(BJ), 0.43 eV (19%) in rev-vdW-DF2, 0.49 eV (21%) in RPBE. Of 8 differences over 0.3 eV between those cases, r²SCAN+rVV10 had the right sign in 8, and was off by 0.63 eV (39%) on average. Most of the references rest on desorption peaks with an assumed prefactor, and are uncertain by about 15%. The largest misses, on diamond, are each for one mechanism. RPBE has no dispersion term, so can put a state that dispersion binds, as it does a large adsorbed molecule, far too high. The methods' agreement is therefore also counted without it."], "members": [{"member": "Br* + H* → HBr(g), at the two atoms of one dimer (Ge–Br and Ge–H)", "r²SCAN+rVV10": 2.16, "HSE06-D3(BJ)": 2.17, "rev-vdW-DF2": 1.84, "RPBE": 1.47}, {"member": "CH₃* + H* → CH₄(g), at the two atoms of one dimer (Ge–CH₃ and Ge–H)", "note": "Its own record lists a doubt.", "r²SCAN+rVV10": 0.99, "HSE06-D3(BJ)": 0.98, "rev-vdW-DF2": 0.67, "RPBE": 0.31}, {"member": "Cl* + H* → HCl(g), at the two atoms of one dimer (Ge–Cl and Ge–H)", "r²SCAN+rVV10": 1.98, "HSE06-D3(BJ)": 1.93, "rev-vdW-DF2": 1.66, "RPBE": 1.32}, {"member": "F* + H* → HF(g), at the two atoms of one dimer (Ge–F and Ge–H)", "r²SCAN+rVV10": 1.65, "HSE06-D3(BJ)": 1.45, "rev-vdW-DF2": 1.31, "RPBE": 1.07}, {"member": "H* + H* → H₂(g), at the two atoms of one dimer (Ge–H and Ge–H)", "note": "Its own record lists a doubt.", "r²SCAN+rVV10": 1.33, "HSE06-D3(BJ)": 1.3, "rev-vdW-DF2": 0.97, "RPBE": 0.81}, {"member": "I* + H* → HI(g), at the two atoms of one dimer (Ge–I and Ge–H)", "r²SCAN+rVV10": 2.31, "HSE06-D3(BJ)": 2.38, "rev-vdW-DF2": 1.98, "RPBE": 1.55}], "agreement": {"margin": 0.03, "all methods but RPBE": {"on_each_member's_sign": {"agree": 6, "disagree": 0}, "on_each_pair's_order": {"agree": 15, "disagree": 0}}, "all methods": {"on_each_member's_sign": {"agree": 6, "disagree": 0}, "on_each_pair's_order": {"agree": 15, "disagree": 0}}, "HSE06-D3(BJ) against r²SCAN+rVV10": {"on_each_member's_sign": {"agree": 6, "disagree": 0}, "on_each_pair's_order": {"agree": 15, "disagree": 0}, "mean_difference": -0.035, "mean_absolute_difference_as_percent_of_the_mean_size": 3.6, "mean_absolute_difference_in_changes_between_members_as_percent_of_their_mean_size": 16.5}, "rev-vdW-DF2 against r²SCAN+rVV10": {"on_each_member's_sign": {"agree": 6, "disagree": 0}, "on_each_pair's_order": {"agree": 15, "disagree": 0}, "mean_difference": -0.332, "mean_absolute_difference_as_percent_of_the_mean_size": 19.1, "mean_absolute_difference_in_changes_between_members_as_percent_of_their_mean_size": 2.9}, "RPBE against r²SCAN+rVV10": {"on_each_member's_sign": {"agree": 6, "disagree": 0}, "on_each_pair's_order": {"agree": 15, "disagree": 0}, "mean_difference": -0.648, "mean_absolute_difference_as_percent_of_the_mean_size": 37.3, "mean_absolute_difference_in_changes_between_members_as_percent_of_their_mean_size": 16.5}}}]}